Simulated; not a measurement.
{"material": "amorphous SiO₂/largely crystalline HfO₂ with an oxide layer of 50% Ag and 50% Mg", "family": "dipole layers between amorphous silica and largely crystalline hafnia", "design": {"dopant": "Mg", "codopant": "Ag", "share": 50}, "added_cations_1e14_per_cm2": {"Ag": 3.63, "Mg": 3.63}, "method": "Learned potentials made this structure. NEP89 quenched the two films, and PET-MAD relaxed them, and then, with every mass set to 25 u, melted the middle of the stack at 5000 K, held it at 3200 K for 4.5 ps, cooled it to 1400 K in 9 ps and then to 100 K, and relaxed it. r²SCAN at 500 eV (PAW, Γ point, dipole correction) then relaxed it for up to 12 steps, towards 0.12 eV/Å. Atoms tagged 0 stayed where the potentials put them, and those tagged 2 moved as one body. The undoped stacks' and crystalline oxides' values were calculated beforehand in the DFT code, with the same PAW files. A threshold shift is the vacuum step of a blank, which is the same stack with a layer of HfO₂, less this stack's.", "check_against_measurements": "This method missed its check: for six elements, differences between mean shifts were 0.32 V off, where 0.25 was allowed and predicting no change gives 0.44. That supports a large change's direction, and not its size. The other quantities are unchecked. No measured shift was compared for Ag.", "limits": "There is no silicon channel, gate metal or fixed charge, and the layer was put at the interface by hand. The potentials have no explicit long-range electrostatics. PET-MAD's energies favour large dipoles more than r²SCAN's do, so it probably exaggerates differences between layers. The slab's free faces can set its gap. The melt's height is fixed by an assumed volume for each oxide, which the added thickness mostly repeats.", "note": "This is one small glass. Its step scatters from glass to glass by 0.6 to 1.2 V, depending on the layer, so only the mean of many is a prediction. A state's shares are as the DFT code divides it among the atoms, and another division would give other shares.", "zero_of_the_shifts": "The blank only adds HfO₂ to HfO₂, which should shift nothing, yet its vacuum step lies 0.26 ± 0.05 V from that of the stack with no layer, for an unknown cause. So the zero of these shifts is unsure by about that much, and those from the blank were mostly more negative than the measured ones.", "threshold_shift_of_all_cells_V": {"mean": -0.776, "standard_error": 0.081, "cells": 123, "mean_from_the_stack_with_no_layer": -0.506}, "r2SCAN": {"vacuum_step_hafnia_less_silica_eV": -0.713, "slab_gap_eV": 2.311, "highest_filled_state_shares": {"O": 0.46, "Si": 0.0, "Hf": 0.04, "Ag": 0.49, "Mg": 0.0}, "lowest_empty_state_shares": {"O": 0.45, "Si": 0.05, "Hf": 0.04, "Ag": 0.44, "Mg": 0.03}, "threshold_shift_V": -0.931, "largest_force_left_eV_per_angstrom": 0.071, "dopants": {"Ag": {"effective_coordination_number": 3.12, "oxygen_bond_angstrom": 2.31, "share_of_its_oxygens_on_Si": 0.5, "share_of_its_oxygens_on_Hf": 0.58}, "Mg": {"effective_coordination_number": 3.81, "oxygen_bond_angstrom": 2.0, "share_of_its_oxygens_on_Si": 0.53, "share_of_its_oxygens_on_Hf": 0.6}}, "Si_O_Si_bridges": 43, "oxygens_on_one_Si": 10, "O_O_bonds": 0}, "structure_from_the_learned_potentials": {"cell_angstrom": [10.5, 10.5, 28.0], "elements": "O Si Si O O Si Si O O Si O O Si O O O O O Si O O O O O O O O O Si O O Si O O O Si Si O O O Si O O O Si O O Si O O Si Si Si O Si O O O O Si O O Si Si Si O Si Si O O O O O O Hf O Hf Hf O O O O Hf Hf O Hf O O O O O O Hf Hf O O Hf Hf O O Hf O O Hf Hf O O O O Hf Hf O O Hf O O Hf O O O O O Hf O O Hf O Hf O Hf O O O O Hf O O O Hf O O O O Hf Ag O Mg Ag O O O Ag Mg O Ag O Mg Mg", "tags": "01110100000101101000111101010101000000001111011110100011100101011101100111221122212122111222121122112212222111121121112212121211122222121122112111111111111111", "positions_angstrom": [[0.079, 10.281, 7.599], [8.226, 3.336, 11.319], [7.662, 6.37, 11.994], [0.997, 3.354, 9.763], [1.404, 2.57, 7.395], [6.668, 3.64, 8.932], [5.028, 10.358, 6.963], [2.867, 2.865, 5.285], [10.083, 4.404, 7.619], [9.795, 4.608, 6.007], [2.537, 8.238, 8.368], [8.082, 3.486, 9.727], [1.362, 2.436, 5.774], [9.729, 9.706, 11.967], [4.378, 1.892, 12.112], [9.0, 10.304, 5.44], [8.664, 7.365, 11.166], [5.268, 10.115, 8.542], [1.043, 3.939, 8.195], [8.203, 4.44, 5.656], [8.593, 9.407, 9.509], [6.157, 6.164, 11.405], [1.204, 1.262, 11.684], [0.443, 8.655, 10.059], [4.459, 1.349, 6.66], [0.239, 0.433, 13.995], [0.972, 0.906, 5.383], [5.75, 7.926, 9.691], [0.024, 10.211, 5.962], [3.069, 7.108, 12.404], [4.045, 9.175, 6.43], [5.65, 1.804, 11.158], [6.815, 3.069, 7.439], [0.403, 8.743, 5.44], [2.076, 5.134, 7.8], [9.358, 0.05, 8.651], [3.682, 5.298, 8.022], [0.218, 3.483, 5.247], [10.279, 6.094, 5.558], [7.656, 1.917, 5.32], [5.567, 6.313, 9.87], [1.871, 9.453, 12.605], [7.658, 6.678, 13.565], [0.441, 5.268, 13.654], [0.621, 7.326, 6.18], [4.086, 5.654, 9.592], [7.024, 2.419, 11.881], [5.218, 9.465, 10.011], [5.999, 0.176, 10.856], [2.228, 7.192, 5.97], [0.589, 10.415, 12.534], [4.264, 2.882, 6.131], [7.805, 0.562, 6.185], [8.265, 0.832, 7.73], [0.279, 2.153, 10.611], [5.592, 2.722, 9.775], [6.453, 5.276, 8.953], [6.435, 10.212, 6.181], [4.238, 3.925, 7.388], [3.305, 8.685, 12.332], [4.31, 6.599, 7.269], [1.261, 6.308, 10.105], [3.308, 7.849, 6.979], [0.663, 4.133, 14.838], [1.181, 7.542, 9.09], [10.011, 1.1, 9.694], [7.058, 3.302, 5.868], [9.461, 8.713, 10.697], [0.234, 4.754, 16.354], [5.545, 3.432, 5.252], [0.199, 7.421, 7.765], [8.278, 4.82, 12.044], [7.218, 8.018, 18.529], [3.567, 4.648, 16.371], [4.382, 3.856, 21.227], [0.5, 3.858, 22.702], [5.408, 9.25, 18.505], [9.291, 1.178, 15.158], [5.798, 5.61, 20.744], [3.268, 5.605, 20.939], [2.942, 0.354, 22.75], [7.163, 3.708, 18.33], [7.046, 2.104, 22.328], [0.144, 5.754, 18.522], [8.519, 5.606, 20.94], [7.047, 9.104, 22.328], [9.556, 0.337, 19.171], [1.874, 2.568, 17.509], [5.71, 6.113, 17.085], [8.191, 7.354, 22.752], [5.751, 3.858, 22.7], [5.795, 2.108, 20.742], [3.686, 6.489, 17.234], [1.797, 9.103, 22.329], [4.708, 7.294, 19.071], [10.092, 3.811, 19.013], [1.796, 5.604, 22.33], [4.383, 7.356, 21.229], [4.288, 9.19, 13.547], [7.446, 1.345, 14.643], [1.796, 2.105, 22.328], [0.501, 0.358, 22.701], [3.263, 8.932, 17.598], [9.634, 3.855, 21.228], [9.633, 7.357, 21.228], [0.5, 7.36, 22.704], [0.546, 2.109, 20.744], [5.15, 2.01, 16.745], [4.599, 0.453, 19.157], [8.722, 9.388, 18.068], [6.708, 6.025, 18.693], [3.269, 9.104, 20.94], [3.465, 7.405, 15.496], [8.707, 3.9, 17.032], [8.192, 0.354, 22.75], [7.694, 4.377, 15.46], [5.715, 2.272, 18.683], [8.662, 5.772, 17.858], [2.941, 7.352, 22.752], [3.268, 2.107, 20.939], [9.977, 7.548, 19.154], [8.518, 9.106, 20.94], [3.256, 2.659, 16.238], [2.942, 3.854, 22.753], [0.139, 9.2, 17.293], [9.632, 0.356, 21.226], [1.72, 0.323, 18.96], [3.687, 9.424, 15.615], [9.856, 3.14, 14.6], [4.382, 0.356, 21.227], [5.75, 0.36, 22.7], [0.548, 5.61, 20.745], [8.519, 2.106, 20.938], [5.75, 7.359, 22.703], [1.423, 8.933, 18.68], [0.547, 9.109, 20.744], [2.033, 3.25, 14.565], [1.885, 6.68, 18.207], [7.047, 5.604, 22.329], [5.797, 9.108, 20.745], [5.464, 9.477, 16.365], [4.531, 3.723, 19.135], [8.192, 3.854, 22.752], [0.463, 1.8, 18.642], [7.884, 8.372, 14.828], [8.425, 9.947, 16.118], [6.594, 0.572, 16.262], [5.594, 4.379, 15.522], [3.871, 9.225, 10.888], [3.189, 0.863, 15.073], [9.524, 1.96, 17.018], [4.998, 6.62, 13.948], [2.816, 1.742, 13.282], [6.977, 0.182, 18.209], [6.069, 0.108, 13.48], [9.7, 2.789, 11.641], [1.503, 6.046, 12.027], [8.816, 4.935, 14.017]]}, "structure_after_r2SCAN": {"cell_angstrom": [10.5, 10.5, 28.0], "elements": "O Si Si O O Si Si O O Si O O Si O O O O O Si O O O O O O O O O Si O O Si O O O Si Si O O O Si O O O Si O O Si O O Si Si Si O Si O O O O Si O O Si Si Si O Si Si O O O O O O Hf O Hf Hf O O O O Hf Hf O Hf O O O O O O Hf Hf O O Hf Hf O O Hf O O Hf Hf O O O O Hf Hf O O Hf O O Hf O O O O O Hf O O Hf O Hf O Hf O O O O Hf O O O Hf O O O O Hf Ag O Mg Ag O O O Ag Mg O Ag O Mg Mg", "tags": "01110100000101101000111101010101000000001111011110100011100101011101100111221122212122111222121122112212222111121121112212121211122222121122112111111111111111", "positions_angstrom": [[0.079, 10.281, 7.599], [8.354, 3.317, 11.29], [7.844, 6.354, 11.966], [1.028, 3.381, 9.747], [1.404, 2.57, 7.395], [6.75, 3.652, 8.931], [5.028, 10.358, 6.963], [2.867, 2.865, 5.285], [10.083, 4.404, 7.619], [9.795, 4.608, 6.007], [2.537, 8.238, 8.368], [8.177, 3.481, 9.7], [1.362, 2.436, 5.774], [9.904, 9.733, 12.004], [4.484, 1.91, 12.058], [9.0, 10.304, 5.44], [8.787, 7.388, 11.125], [5.268, 10.115, 8.542], [1.043, 3.939, 8.195], [8.203, 4.44, 5.656], [8.618, 9.448, 9.574], [6.338, 6.122, 11.38], [1.381, 1.161, 11.401], [0.486, 8.729, 10.001], [4.459, 1.349, 6.66], [0.865, 0.597, 13.806], [0.972, 0.906, 5.383], [5.856, 7.924, 9.715], [0.024, 10.211, 5.962], [3.523, 7.151, 12.284], [4.045, 9.175, 6.43], [5.752, 1.821, 11.126], [6.815, 3.069, 7.439], [0.403, 8.743, 5.44], [2.076, 5.134, 7.8], [9.358, 0.05, 8.651], [3.682, 5.298, 8.022], [0.218, 3.483, 5.247], [10.279, 6.094, 5.558], [7.656, 1.917, 5.32], [5.662, 6.304, 9.876], [2.011, 9.258, 12.43], [7.956, 6.696, 13.52], [0.911, 5.446, 13.48], [0.621, 7.326, 6.18], [4.17, 5.645, 9.583], [7.117, 2.449, 11.851], [5.354, 9.484, 9.994], [6.162, 0.198, 10.813], [2.228, 7.192, 5.97], [0.876, 10.385, 12.37], [4.264, 2.882, 6.131], [7.805, 0.562, 6.185], [8.265, 0.832, 7.73], [0.358, 2.121, 10.54], [5.672, 2.741, 9.755], [6.535, 5.285, 8.926], [6.435, 10.212, 6.181], [4.238, 3.925, 7.388], [3.562, 8.747, 12.253], [4.31, 6.599, 7.269], [1.355, 6.376, 10.098], [3.308, 7.849, 6.979], [1.239, 4.332, 14.658], [1.195, 7.579, 9.074], [9.997, 1.151, 9.625], [7.058, 3.302, 5.868], [9.548, 8.761, 10.724], [0.846, 4.968, 16.149], [5.545, 3.432, 5.252], [0.199, 7.421, 7.765], [8.5, 4.82, 11.971], [7.907, 8.284, 18.289], [4.241, 4.922, 16.09], [5.08, 4.155, 20.985], [1.198, 4.158, 22.46], [6.104, 9.525, 18.281], [9.902, 1.356, 14.968], [6.495, 5.91, 20.502], [3.965, 5.905, 20.697], [3.639, 0.654, 22.508], [7.823, 3.995, 18.185], [7.743, 2.404, 22.086], [0.805, 6.043, 18.286], [9.217, 5.905, 20.698], [7.744, 9.404, 22.086], [10.254, 0.602, 18.937], [2.554, 2.933, 17.336], [6.392, 6.38, 16.84], [8.889, 7.653, 22.509], [6.448, 4.158, 22.458], [6.492, 2.408, 20.5], [4.354, 6.704, 17.05], [2.494, 9.402, 22.087], [5.409, 7.552, 18.836], [10.756, 4.093, 18.783], [2.494, 5.904, 22.088], [5.081, 7.655, 20.987], [4.528, 9.424, 13.379], [8.077, 1.443, 14.374], [2.494, 2.404, 22.086], [1.198, 0.658, 22.459], [3.961, 9.223, 17.472], [10.331, 4.155, 20.986], [10.33, 7.656, 20.986], [1.197, 7.659, 22.462], [1.243, 2.409, 20.502], [5.806, 2.268, 16.509], [5.31, 0.745, 18.916], [9.423, 9.64, 17.839], [7.38, 6.304, 18.454], [3.966, 9.404, 20.698], [3.985, 7.659, 15.378], [9.374, 4.111, 16.919], [8.889, 0.654, 22.508], [8.36, 4.387, 15.306], [6.35, 2.573, 18.45], [9.326, 6.044, 17.621], [3.639, 7.652, 22.51], [3.966, 2.407, 20.696], [10.66, 7.865, 18.89], [9.216, 9.406, 20.698], [3.899, 2.933, 16.031], [3.64, 4.154, 22.511], [0.869, 9.534, 17.047], [10.33, 0.656, 20.984], [2.422, 0.623, 18.752], [4.252, 9.666, 15.496], [10.52, 3.265, 14.361], [5.079, 0.656, 20.985], [6.447, 0.659, 22.458], [1.245, 5.909, 20.503], [9.216, 2.406, 20.696], [6.447, 7.658, 22.461], [2.105, 9.231, 18.476], [1.244, 9.408, 20.502], [2.627, 3.493, 14.386], [2.553, 6.94, 17.994], [7.744, 5.904, 22.087], [6.494, 9.408, 20.503], [6.094, 9.723, 16.102], [5.178, 4.034, 18.868], [8.89, 4.154, 22.51], [1.158, 2.071, 18.42], [8.323, 8.452, 14.71], [9.082, 10.09, 15.873], [7.217, 0.812, 16.036], [6.271, 4.592, 15.266], [3.972, 9.325, 10.787], [3.652, 1.071, 15.044], [10.18, 2.176, 16.805], [5.31, 6.7, 13.798], [3.014, 1.785, 13.308], [7.675, 0.423, 17.945], [6.626, 0.097, 13.319], [9.802, 2.7, 11.633], [1.895, 6.185, 11.929], [9.372, 4.986, 13.808]]}, "run_times": ["melt and quench of 2 cells with the learned potential PET-MAD, 64 runs (158 atoms): 2,712 to 5,168 s each on 4 vCPUs (AMD EPYC, Intel Xeon).", "r²SCAN relaxation, 124 runs (158 atoms): 103 to 993 s each on 16 vCPUs (AMD EPYC, Intel Xeon).", "HSE06 single point, 3 runs (158 atoms): 887 to 1,082 s each on 16 vCPUs (Intel Xeon)."]}